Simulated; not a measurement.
{"formula": "SrRuIrAs2", "space_group": "I-4m2", "property": "surface energy and work function", "of": {"face": "(0 0 1)", "termination": "half a plane of Sr, with As at 1.68 Å beneath it as cut"}, "method": {"name": "r²SCAN on a slab", "program": "dft", "known_error": "In our r²SCAN tests, work functions were 0.2 eV too low on average and up to 0.7 (37 faces of 16 crystals), and five elements' mean surface energies within 21% of measurement; compounds' are untested."}, "notes": ["The surface stress is rough: in our test on one face of a metal, it went from 0.8 to 1.9 N/m with the mesh and the thickness.", "The cut leaves half of one plane on each side, and a face that ends in a whole plane can have very different values.", "The cut breaks 23.7 Sr–As (3.36 Å) bonds per nm², for the two new faces together.", "The slab is bare and stoichiometric. A learned potential (PET-OMat) chose its cut and starting positions, from which r²SCAN relaxed it. A reconstruction may have been missed, and no other thickness was tried.", "The values leave out spin–orbit coupling."], "structure": {"cell": {"a": 4.109, "c": 11.952}, "sites": [["Sr", "2a", 0, 0, 0], ["Ru", "2c", 0, 0.5, 0.25], ["Ir", "2d", 0, 0.5, 0.75], ["As", "4e", 0, 0, 0.3592]], "relaxed_in": "r²SCAN", "starting_structure": "a calculated one from the Open Quantum Materials Database", "slab": {"atoms": 30, "thickness_A": 17.9, "surface_cell": {"a": 5.81, "b": 5.81, "gamma": 90.0}}}, "values": {"surface_energy_J_per_m2": 0.68, "work_function_eV": 1.47, "tensile_surface_stress_averaged_over_directions_N_per_m": 0.5, "outer_atoms_move_out_from_slab_middle_A": {"Sr": -0.53}}, "ground_state": {"method": "r²SCAN", "program": "dft", "energy_above_hull_meV_per_atom": 0, "magnetic_order": "none"}, "run_times": {"this_property": ["The learned potential PET-OMat, first guess at the structure, which DFT may not use (5 atoms): 8 s on 4 vCPUs (AMD EPYC).", "The learned potential PET-OMat, screening and relaxations of candidate slabs, 3 runs (at most 112 atoms): from 34 s (1 face) to 2.5 min (12 faces) on 16 vCPUs, summing to 4.2 min.", "r²SCAN relaxation in a fixed cell, 4 runs (cell with vacuum): from 63 s (30 atoms, 49 k-points, 5 steps) to 2.2 min (40 atoms, 27 k-points, 8 steps) on 16 vCPUs (AMD EPYC), summing to 6.1 min.", "r²SCAN single point, 6 runs: from 29 s (10 atoms, 1,100 k-points) to 99 s (40 atoms, 70 k-points, cell with vacuum) on 16 vCPUs (AMD EPYC), summing to 6.4 min.", "r²SCAN single point, 2 runs (5 atoms): 72 s (3,332 k-points) and 93 s (2,254 k-points) on 4 vCPUs (AMD EPYC).", "Together these used 4.6 vCPU-hours.", "These runs were for 4 cuts of its faces together."]}}